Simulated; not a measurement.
{"formula": "Na2ZnV2O7", "space_group": "P-42_1m", "property": "orbital make-up of the electronic states", "method": {"name": "r²SCAN, with Löwdin's projections of the states", "program": "our DFT code", "known_error": "In our tests on 61 crystals, our DFT code and VASP agreed within 0.05 eV on a centre and 1 point on a share nine times in ten, but another choice of orbitals often changes a share by 10 to 60% of itself, and typically moves a centre by 0.1 eV, or by 0.3 for an early metal's d and 0.7 for a metal's p."}, "notes": ["Our DFT code projects the states on free atoms' orbitals, made orthogonal by Löwdin's method, and our own script averages over energy, so counts and shares are approximate.", "A shell's centre is the mean energy of the middle 80% of its filled states, over all its element's atoms, and its marks are the means around their 10% and 90% points. Its count includes its share of the bonds, so a formally empty shell has one too.", "What a shell has below the lowest energy that is counted, as in the 2s bands of N, O and F, is left out, so its count can be short.", "In our tests against measurement (in arXiv:1505.05245 and arXiv:2007.11150), r²SCAN put the d states of Zn and Cd 1.6 to 3.2 eV too high.", "Energies are from the valence-band top, and states are counted down to −12 eV, or −17 for Zn 3d. A shell may have gaps between its marks, so its centre is a mean and needn't be a level. Weight in a distant band can pull a mark far out, and the centre too.", "The shares of the highest filled and the lowest empty state are means over any states that are degenerate with them. Those within 0.3 eV can differ, since a flatter band nearby can outweigh that state.", "The rest of the states lies in shells that aren't named, such as most elements' outer s, or in no orbital, as between the atoms. Most metals' empty p shells aren't projected on, so their neighbours' counts and shares take in part of that weight.", "The remaining notes are on the crystal's structure and ground state.", "In a chromate or an alkali metal's vanadate, the gap in r²SCAN can be too wide, as four were by 15 to 23% in our tests."], "values": {"filled_shells": {"Zn 3d": {"electrons_per_atom": 9.9, "centre_eV": -3.95, "lower_mark_eV": -4.7, "upper_mark_eV": -1.3}, "V 3d": {"electrons_per_atom": 3.0, "centre_eV": -3.08, "lower_mark_eV": -4.5, "upper_mark_eV": -1.7}, "O 2p": {"electrons_per_atom": 4.9, "centre_eV": -2.14, "lower_mark_eV": -4.3, "upper_mark_eV": -0.5}}, "shares_within_0.3_eV_of_the_valence_band_top_percent": {"O 2p": 85, "Zn 3d": 13, "V 3d": 1, "the rest": 1}, "shares_within_0.3_eV_of_the_conduction_band_bottom_percent": {"V 3d": 70, "O 2p": 26, "the rest": 4}, "shares_of_the_highest_filled_state_percent": {"O 2p": 86, "Zn 3d": 12, "V 3d": 1, "the rest": 1}, "shares_of_the_lowest_empty_state_percent": {"V 3d": 70, "O 2p": 25, "the rest": 5}}, "structure": {"cell": {"a": 8.248, "c": 5.062}, "sites": [["Na", "4e", 0.1639, 0.6639, 0.4915], ["Zn", "2a", 0, 0, 0], ["V", "4e", 0.3548, 0.8548, 0.0776], ["O", "2c", 0, 0.5, 0.7975], ["O", "4e", 0.3526, 0.8526, 0.7527], ["O", "8f", 0.0954, 0.171, 0.7924]], "relaxed_in": "r²SCAN", "starting_structure": "a calculated one from the Materials Project"}, "ground_state": {"method": "r²SCAN", "program": "our DFT code", "energy_above_hull_meV_per_atom": 12, "magnetic_order": "none"}, "run_times": {"this_property": ["Our DFT code, r²SCAN single point with density of states (24 atoms, 45 k-points, 539-point k-mesh for the density of states): 34 s on 16 vCPUs (AMD EPYC)."]}}